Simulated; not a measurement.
{"formula": "Co2MnIn", "space_group": "P4/mmm", "property": "optical response and colour of a metal", "method": {"name": "r²SCAN", "program": "dft", "known_error": "In our tests on 21 metals, its reflectance near 633 nm missed the measured one by 4 percentage points in the median, but by 19 to 28 in copper, TiN and AuAl₂, and in an earlier test by 38 in VN."}, "notes": ["The spectrum is that of independent particles, without local fields or spin–orbit coupling. The free electrons' damping isn't calculated, but taken as 0.1 eV. The transitions between bands are smeared by 0.1 eV, and their lifetimes, which would smooth peaks and dips, are left out.", "A reflectance is a flat surface's at normal incidence, and the colour is that of its mirror reflection in daylight. They and ε are means over polarisations. The film is free-standing and has that mean ε, and the sunlight is AM1.5G. The sphere is far smaller than the wavelength, and a value for a range is a mean over photon energy. The dip is the lowest clear local minimum from 390 to 750 nm, and its place is only rough.", "These are the figures of the magnetic order that is given, and can change much with that order. The plasma energy and colour can be far off if the moments are false.", "The lowest plasmon is taken as the first energy at which ε₁ rises through zero with an ε₂ under 2, or under 5 if that zero is sharp. The strongest peak of energy loss can lie far higher. Over 8 eV ε₁ often grazes zero, so the plasmon can be many eV wide, and another zero could have counted. Its energy hasn't been tested against measurement.", "The remaining notes are on the crystal's structure and ground state.", "r²SCAN puts the magnetic metals Cr, Fe and Co too low in energy beside many of their compounds, so one that has been made can seem unstable, most of all where that element is among its competing phases.", "r²SCAN can give a metal moments that are too large, or that the real one lacks, and can choose the wrong order."], "values": {"unscreened_plasma_energy_of_free_electrons_eV": 3.2, "least_unscreened_plasma_energy_over_polarisations_eV": 1.41, "polarisation_of_plasmon_and_onset": "across c", "lowest_plasmon_eV": 13.48, "interband_onset_eV": null, "reflectance_percent": {"450 nm": 51, "550 nm": 48, "633 nm": 46, "650 nm": 46}, "permittivity_at_633_nm": {"ε1": 4.7, "ε2": 15}, "dip_in_reflectance": {"wavelength_nm": 500, "reflectance_percent": 45}, "interband_ε2": {"0.5 eV": 47, "0.75 eV": 35, "1 eV": 29, "1.25 eV": 26, "1.5 eV": 22, "2 eV": 15, "3 eV": 19, "5 eV": 8.7}, "colour_CIELAB": {"L*": 74, "a*": 2, "b*": -3, "C*": 3}, "sunlight_absorbed_by_an_opaque_piece_percent": 47, "daylight_through_a_10_nm_film_percent": 26, "width_of_hyperbolic_range_eV": 0.01, "absorption_of_a_small_sphere_in_water_um2_per_um3": {"400 to 700 nm": 11, "700 to 1350 nm": 5.9}, "mean_interband_ε2_from_800_to_2500_nm": 31}, "structure": {"cell": {"a": 3.019, "c": 5.917}, "sites": [["Co", "2g", 0, 0, 0.2292], ["Mn", "1c", 0.5, 0.5, 0], ["In", "1d", 0.5, 0.5, 0.5]], "relaxed_in": "r²SCAN", "starting_structure": "a calculated one from the Alexandria database"}, "ground_state": {"method": "r²SCAN", "program": "dft", "energy_above_hull_meV_per_atom": 146, "magnetic_order": "antiferromagnetic"}, "notes_on_the_results": {"notes": ["The free electrons' plasma energy is 3.20 eV (3.8 across c and 1.4 along c). The plasmon is given for light polarised across c, where the crystal conducts best. That polarisation's ε₁ first rises through zero at 1.49 eV, but with an ε₂ of 17 that is too damped to count as a plasmon. The lowest zero that is sharp, or has little loss, is the plasmon at 13.48 eV.", "Up to 8 eV, the mean ε₂ of the transitions between bands has a local peak of 21 at 2.8 eV. For light polarised across c, the ε₂ of the transitions between bands is already over 1 at 0.3 eV, the lowest energy that is looked at, so no onset is given. A clear window, in which it stays under 1 just above the plasmon, is looked for only where the plasmon lies under 5 eV.", "At 633 nm, by axis, ε is 9.5 + 11i across c and −4.7 + 22i along c. Depending on the polarisation, it reflects 39% across c and 59% along c, a contrast of 21 points by the unrounded values.", "The absorption of a small sphere of it in water has no strong, clear peak between 0.5 and 5 eV, but rises to 57 μm² per μm³ by 5 eV. The sphere's plasmon needs ε₁ near −3.5 and a small ε₂.", "From 0.3 eV, the lowest energy that is looked at, to 1.48 eV, ε₁ is negative for one polarisation and positive for another, and that is the widest of several such stretches. But to count as hyperbolic it has to be larger in size than ε₂ in both, and no such range is 0.05 eV wide. Within that stretch it comes nearest at 0.30 eV, where ε is −109 + 107i across c and 53 + 44i along c."]}, "run_times": {"this_property": ["r²SCAN single point with independent-particle optics (8 atoms, 1,936 k-points, 484-point k-mesh for the optics, 129 bands, k·p interpolation between the k-points, spin-polarised): 59 s on 16 vCPUs (Intel Xeon)."]}}